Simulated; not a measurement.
{"formula": "BaScMgPt2", "space_group": "I-4m2", "property": "relaxed structure and formation energy", "method": {"name": "r²SCAN", "program": "our DFT code", "known_error": "On alloys and other crystals with few anions or none in our tests, it missed measured formation enthalpies by 0.05 eV per atom and volumes by 1.5% on average. Its competing phases and elements may have used any of our builds. Put on one zero, their energies agreed within 0.13 meV per atom in nine of ten, but about one magnetic run in fifty ended in another state."}, "notes": ["A learned potential took the relaxation's first steps, and DFT finished it. No distortion of lower symmetry was looked for, except any that an order of spins or orbitals brings, so the crystal may be unstable against one.", "The values with spin–orbit coupling rest on a further run, with no atom moved. All the others leave it out. In our tests on six compounds, our DFT code and VASP differed by 0.01 eV per atom on average in the coupling's effect on the formation energy.", "The hull is built from a list of measured and predicted phases of these elements, in the same method. Most of those were relaxed by a learned potential and then loosely by DFT, which in a few left the potential's cell as it was.", "In our tests the cohesive energies of 22 transition metals missed by 0.4 eV per atom on average, and a compound carries its elements' errors in proportion.", "The states at the Fermi level are averaged over about 0.1 eV.", "Our list of phases has no other structure of this formula, so none was compared."], "values": {"formation_energy_eV_per_atom": -0.937, "energy_above_hull_meV_per_atom": 42, "cohesive_energy_eV_per_atom": 4.76, "band_gap_eV": 0.0, "states_at_fermi_level_per_eV_per_atom": 0.44, "unenhanced_sommerfeld_coefficient_mJ_per_K2_per_mol_of_atoms": 1.05, "density_g_per_cm3": 8.44, "volume_Å3_per_atom": 23.48, "magnetic_order": "none", "formation_energy_with_spin_orbit_eV_per_atom": -0.909, "band_gap_with_spin_orbit_eV": 0.0, "states_at_fermi_level_with_spin_orbit_per_eV_per_atom": 0.46, "dimensions_of_bonding": 3, "is_polar": false, "nearest_neighbours_Å": {"Mg–Pt": 2.72, "Sc–Pt": 2.72, "Ba–Pt": 3.43}, "neighbours": {"Ba": "8 Pt at 3.43 Å, 4 Sc at 3.73 Å and 4 Mg at 3.73 Å", "Sc": "4 Pt at 2.72 Å, 4 Mg at 3.13 Å and 4 Ba at 3.73 Å [distorted cuboctahedron]", "Mg": "4 Pt at 2.72 Å, 4 Sc at 3.13 Å and 4 Ba at 3.73 Å [distorted cuboctahedron]", "Pt": "2 Sc at 2.72 Å, 2 Mg at 2.72 Å, 1 Pt at 2.83 Å and 4 Ba at 3.43 Å"}, "lowest_mixture_of_other_formulas": [{"formula": "BaMgPt", "space_group": "P4/nmm", "share_of_atoms": 0.6, "formation_energy_eV_per_atom": -0.753, "structure_is_from": "OQMD"}, {"formula": "ScPt", "space_group": "Cmcm", "share_of_atoms": 0.4, "formation_energy_eV_per_atom": -1.32, "structure_is_from": "OQMD"}], "energy_above_that_mixture_meV_per_atom": 42}, "structure": {"cell": {"a": 4.421, "c": 12.015}, "sites": [["Ba", "2a", 0, 0, 0], ["Sc", "2c", 0, 0.5, 0.25], ["Mg", "2d", 0, 0.5, 0.75], ["Pt", "4e", 0, 0, 0.3822]], "relaxed_in": "r²SCAN", "before_relaxation": {"source": "a calculated one from the Alexandria database", "space_group": "I-4m2", "cell": {"a": 4.46, "c": 12.026}, "sites": [["Ba", "2a", 0, 0, 0], ["Sc", "2c", 0, 0.5, 0.25], ["Mg", "2d", 0, 0.5, 0.75], ["Pt", "4e", 0, 0, 0.3818]]}}, "notes_on_the_results": {"notes": ["The formation energy is relative to bcc Ba, hcp Sc (ferromagnetic in r²SCAN, unlike the real metal; the moments lower that metal by about 40 meV per Sc atom), hcp Mg and fcc Pt.", "The ScPt in the mixture lies 15 meV per atom below a measured form, which is in space group Pm-3m (COD 1523662).", "No lower state came from starting with parallel or opposed spins."]}, "run_times": {"relaxation_and_ground_state": ["The learned potential PET-MAD, first guess at the structure, which DFT may not use (5 atoms): 14 s on 4 vCPUs (AMD EPYC).", "Our DFT code, r²SCAN single point, 9 runs: from 7 s (5 atoms, 75 k-points, spin-polarised) to 22 s (10 atoms, 128 k-points, spin-polarised, light settings) on 4 vCPUs (AMD EPYC), summing to 2.0 min.", "Our DFT code, r²SCAN single point (10 atoms, 144 k-points, spin-polarised, light settings): 14 s on 16 vCPUs (AMD EPYC).", "Our DFT code, r²SCAN relaxation (5 atoms, 400 k-points, 5 steps): 26 s on 4 vCPUs (AMD EPYC).", "Our DFT code, r²SCAN single point with band energies (5 atoms, 400 k-points, bands at 172 k-points): 23 s on 4 vCPUs (AMD EPYC).", "Our DFT code, r²SCAN single point with density of states (5 atoms, 147 k-points, 1,176-point k-mesh for the density of states): 18 s on 4 vCPUs (AMD EPYC).", "Our DFT code, r²SCAN+SOC single point with density of states (5 atoms, 147 k-points, 1,176-point k-mesh for the density of states): 14 s on 16 vCPUs (AMD EPYC).", "Together these used 21 vCPU-minutes."]}}